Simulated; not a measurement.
{"property": "migration barrier of a dopant or an impurity", "host": "InGaAs2", "host_structure": "ordered zinc-blende", "guest": "Al", "defect": "interstitial Al", "charge": 3, "unpaired_electrons": 0, "choice_of_charge": "A rough first look in r²SCAN tried the charges +3 and +1. This one was taken as the lowest of those over part of the gap. It needn't be the stable one at a given Fermi level.", "definition": "The highest point of the lowest path that was found on which the guest can travel without end in at least one direction, counted from the defect's lowest form (a form is a relaxed local minimum), at a fixed charge and spin. As for diffusion in equilibrium, the path needn't pass through that form, though a guest that starts there has to get out of it first. The guest may take a host atom's site while that atom stays beside it (within 3.3 Å for the lowest form, unless the path has a lower one, and about 4.7 Å on the way, or 0.3 Å more in the larger cell). It leaves out the energy to form the defect, and any trapping at others.", "method": "Plane-wave PAW DFT in our DFT code, on the host's r²SCAN lattice, with the supercell fixed and all atoms free. Forms were relaxed from many starts and joined by climbing-image elastic bands, in r²SCAN at 420 eV, in 64 sites with 2×2×2 k-points. The search then went on from its low forms and hops in 144 sites with one mean-value k-point. In all it took 82 relaxations and 41 bands in r²SCAN. r²SCAN's barrier is from single points on the deciding structures, at 520 eV with 2×2×2 k-points. HSE06's adds to each of those the change from r²SCAN to HSE06 in the 64-site cell, where both relaxed the forms and the bands. HSE06 had no search of its own. The barrier has no spin polarisation. Single points at 420 eV, with the searches' k-points, then tested the lowest form and the highest saddle against r²SCAN's triplet and, if that lay under 2.5 eV above, against a start with opposite spins. Warnings about magnetism can come from those. A charged cell has a uniform background, and no correction, which would nearly cancel in a barrier. There is no zero-point, thermal, spin–orbit or added dispersion term.", "known_errors": "Against measured barriers of interstitials, r²SCAN missed 13 in covalent semiconductors, mostly silicon, by 0.11 eV on average (at worst 0.75 too low); 5 of H, Li and He in TiO₂, SnO₂ and In₂O₃ by 0.42 eV on average (at worst 1.15 too low); and 10 loosely measured ones, most in nitrides, by 0.43 eV on average (at worst 1.15 too low). HSE06 did about as well. None was of a halogen or in HfO₂, ZrO₂ or Al₂O₃, and a measured barrier can include trapping or be along a harder direction. The search can miss a lower form or path. A second one, with other random starts and twice the effort, moved 3 of 97 barriers by over 0.1 eV. VASP, on the same structures, came within 0.02 eV of 18 r²SCAN barriers of closed-shell defects in hosts with a gap, on average, and 0.11 at worst.", "migration_barrier_eV": {"r2SCAN": 1.18, "HSE06": 1.21}, "r2SCAN_barrier_is_for_travel": "within the (0 0 1) plane", "directions": {"about": "These are r²SCAN's as relaxed, and those by extent count from form A. Directions and planes are in the conventional cell, and stand for their equivalents, which together may span more dimensions than one path does. All but the lowest had a lighter search, and so are upper bounds.", "r2SCAN_barriers_by_extent_of_travel_eV": {"within the (0 0 1) plane": 1.16, "in all three dimensions": 1.35}}, "path": {"about": "Structures and energies here are r²SCAN's as relaxed, before the final single points, and energies count from form A. A letter stands for all of a form's copies by symmetry, and a hop may be taken either way. Up to five of the lowest forms are listed, with those on the path. Other atoms than those named may lie well off their sites.", "forms": {"A": {"r2SCAN_energy_eV": 0.0, "is": "Al between the sites. Nearest to the guest are 4 As at 2.48 Å and 3 Ga at 3.09 to 3.10 Å."}, "B": {"r2SCAN_energy_eV": 0.33, "is": "Al on a site of Ga, with a displaced Ga atom 3.1 Å from it. Nearest to the guest are 4 As at 2.45 to 2.56 Å."}, "C": {"r2SCAN_energy_eV": 0.39, "is": "Al between the sites. Nearest to the guest are 4 As at 2.55 Å, 2 Ga at 3.08 to 3.09 Å and 4 In at 3.12 Å."}, "D": {"r2SCAN_energy_eV": 0.73, "is": "Al on a site of In, with a displaced In atom 3.1 Å from it. Nearest to the guest are 4 As at 2.44 to 2.58 Å."}, "E": {"r2SCAN_energy_eV": 1.21, "is": "Al on a site of In, with a displaced In atom 2.8 Å from it. Nearest to the guest are 4 As at 2.40 to 2.57 Å and 1 In at 2.81 Å."}}, "hops": [{"hop": 1, "between": ["A", "A"], "largest_moves": "Al by 4.2 Å", "r2SCAN_energies_along_it_eV": [0.0, 0.39, 0.89, 1.13, 1.16, 1.15, 0.89, 0.39, 0.0], "is_the_highest": true}], "a_sequence_of_hops_that_repeats": [1], "at_the_highest_saddle": "Nearest to the guest are 1 As at 2.53 Å, 2 Ga at 2.69 Å, 4 As at 2.85 to 2.86 Å and 2 In at 2.94 Å."}, "r2SCAN_as_relaxed_by_sites_in_the_supercell_eV": {"64": 1.17, "144": 1.16, "64, for the larger cell's form and saddle": 1.17}, "structures": {"about": "The cells are the host's r²SCAN ones. The atoms are those within 4.5 Å of the guest, in Å from it, as r²SCAN relaxed them. The saddle needn't lie beside the lowest form.", "space_group": "P-4m2 (115)", "conventional_cell_ang": [[4.153, 0.0, 0.0], [0.0, 4.153, 0.0], [0.0, 0.0, 5.924]], "supercell_ang": [[12.458, 0.0, 11.847], [0.0, 12.458, 11.847], [0.0, -12.458, 11.847]], "lowest_form": ["Al 0.00 0.00 0.00", "As -2.08 0.00 1.35", "As 0.00 2.08 -1.35", "As 2.08 0.00 1.36", "As 0.00 -2.07 -1.36", "Ga 2.19 -2.19 0.00", "Ga 2.19 2.19 0.00", "Ga -2.19 -2.19 0.00", "Ga -2.19 2.19 0.00", "In 0.00 0.00 3.14", "In 0.00 0.00 -3.14"], "highest_saddle": ["Al 0.00 0.00 0.00", "As 0.00 0.00 2.53", "Ga 0.00 2.36 1.30", "Ga 0.00 -2.36 1.30", "As -2.00 -2.03 -0.20", "As 2.00 2.03 -0.20", "As -2.00 2.03 -0.20", "As 2.00 -2.03 -0.20", "In -2.15 0.00 -2.00", "In 2.15 0.00 -2.00", "As 0.00 0.00 -3.50"]}, "warnings_in_any_run_including_those_set_aside": {"cutoff_below_recommended": "The cutoff of 420 eV is below the recommended 500 eV.", "neb_end_point": "The last end point is at least 0.029 eV higher than another geometry on the same side of the energy maximum, so the barrier from this end point is underestimated.", "lost_moment": "An atom or the cell lost its initial magnetic moment."}, "run_times": ["a first look at one charge, with several r²SCAN relaxations side by side, in our DFT code (65 atoms): 876 s on 16 vCPUs (AMD EPYC).", "a stretch of the search, which is many r²SCAN relaxations and elastic bands, in our DFT code, 5 runs (65 to 145 atoms): 4,745 to 6,660 s each on 16 vCPUs (AMD EPYC).", "r²SCAN single point, in our DFT code, 2 runs (65 atoms): 77 to 86 s each on 16 vCPUs (AMD EPYC).", "r²SCAN single point, at the higher cutoff and on the finer mesh, in our DFT code, 3 runs (145 atoms): 275 to 300 s each on 16 vCPUs (AMD EPYC).", "relaxations in r²SCAN and then in HSE06, in our DFT code (65 atoms): 406 s on 16 vCPUs (AMD EPYC).", "elastic bands in r²SCAN and then in HSE06, with their ends' relaxations, in our DFT code, 2 runs (65 atoms): 1,688 to 1,794 s each on 16 vCPUs (AMD EPYC).", "elastic bands in r²SCAN and then in HSE06, with their ends' relaxations, in our DFT code, 2 runs (65 atoms): 1,221 to 1,274 s each on 32 vCPUs (AMD EPYC).", "HSE06 single point, in our DFT code (65 atoms): 375 s on 16 vCPUs (AMD EPYC).", "r²SCAN single points that test a closed shell against spin-polarised states, in our DFT code (145 atoms): 820 s on 16 vCPUs (AMD EPYC).", "r²SCAN and HSE06 single points that test a closed shell against spin-polarised states, in our DFT code, 2 runs (65 atoms): 1,868 to 7,230 s each on 16 vCPUs (AMD EPYC, Intel Xeon)."]}